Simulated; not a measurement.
{"material": "amorphous SiO₂/largely crystalline HfO₂ with an oxide layer of 50% Ce and 50% Sc", "family": "dipole layers between amorphous silica and largely crystalline hafnia", "design": {"dopant": "Sc", "codopant": "Ce", "share": 50}, "added_cations_1e14_per_cm2": {"Ce": 3.63, "Sc": 3.63}, "method": "Learned potentials made this structure. NEP89 quenched the two films, and PET-MAD relaxed them, and then, with every mass set to 25 u, melted the middle of the stack at 5000 K, held it at 3200 K for 4.5 ps, cooled it to 1400 K in 9 ps and then to 100 K, and relaxed it. r²SCAN at 500 eV (PAW, Γ point, dipole correction) then relaxed it for up to 12 steps, towards 0.12 eV/Å. Atoms tagged 0 stayed where the potentials put them, and those tagged 2 moved as one body. The undoped stacks' and crystalline oxides' values were calculated beforehand in the DFT code, with the same PAW files. A threshold shift is the vacuum step of a blank, which is the same stack with a layer of HfO₂, less this stack's.", "check_against_measurements": "This method missed its check: for six elements, differences between mean shifts were 0.32 V off, where 0.25 was allowed and predicting no change gives 0.44. That supports a large change's direction, and not its size. The other quantities are unchecked. No measured shift was compared for Ce. Measured with Sc alone, in other stacks: −0.05 V for a whole film of its oxide, with fixed charge taken out (Adachi et al., ECS Transactions 11(4), 157, 2007).", "limits": "There is no silicon channel, gate metal or fixed charge, and the layer was put at the interface by hand. The potentials have no explicit long-range electrostatics. PET-MAD's energies favour large dipoles more than r²SCAN's do, so it probably exaggerates differences between layers. The slab's free faces can set its gap. The melt's height is fixed by an assumed volume for each oxide, which the added thickness mostly repeats.", "note": "This is one small glass. Its step scatters from glass to glass by 0.6 to 1.2 V, depending on the layer, so only the mean of many is a prediction. A state's shares are as the DFT code divides it among the atoms, and another division would give other shares.", "zero_of_the_shifts": "The blank only adds HfO₂ to HfO₂, which should shift nothing, yet its vacuum step lies 0.26 ± 0.05 V from that of the stack with no layer, for an unknown cause. So the zero of these shifts is unsure by about that much, and those from the blank were mostly more negative than the measured ones.", "threshold_shift_of_all_cells_V": {"mean": -0.417, "standard_error": 0.062, "cells": 126, "mean_from_the_stack_with_no_layer": -0.152}, "r2SCAN": {"vacuum_step_hafnia_less_silica_eV": -0.993, "slab_gap_eV": 1.639, "highest_filled_state_shares": {"Si": 0.0, "O": 0.95, "Hf": 0.02, "Ce": 0.02, "Sc": 0.01}, "lowest_empty_state_shares": {"Si": 0.0, "O": 0.04, "Hf": 0.0, "Ce": 0.95, "Sc": 0.0}, "threshold_shift_V": -0.48, "largest_force_left_eV_per_angstrom": 0.062, "dopants": {"Ce": {"effective_coordination_number": 4.41, "oxygen_bond_angstrom": 2.183, "share_of_its_oxygens_on_Si": 0.25, "share_of_its_oxygens_on_Hf": 0.69}, "Sc": {"effective_coordination_number": 4.87, "oxygen_bond_angstrom": 2.101, "share_of_its_oxygens_on_Si": 0.5, "share_of_its_oxygens_on_Hf": 0.44}}, "Si_O_Si_bridges": 42, "oxygens_on_one_Si": 12, "O_O_bonds": 0}, "structure_from_the_learned_potentials": {"cell_angstrom": [10.5, 10.5, 29.0], "elements": "Si Si O O O O O Si O O Si O O O Si O O O Si O O Si Si O O O O Si O O O O Si O Si O Si O Si O O O O O Si O Si Si Si O O Si Si O O O O O O Si O O O O O Si O Si Si O Si O O O O Hf O Hf Hf Hf O O O O O O Hf Hf Hf O O O Hf Hf Hf O O O O O Hf O O O O Hf Hf O O Hf O Hf O O O Hf Hf O O O Hf Hf O O Hf O Hf Hf O Hf O Hf O O O O O O O O O O O O Ce Sc Ce O O O O Ce O Ce O O Sc O O O O O Sc O O Sc", "tags": "0001110101000000110010010001101100011110110111111000000001011011000101102221221221121121121221121121222211112222121212121211112221221111111122221111111111111111111111", "positions_angstrom": [[7.484, 8.54, 6.292], [7.099, 0.85, 6.281], [1.597, 6.34, 5.95], [5.995, 2.627, 11.382], [5.063, 6.357, 14.182], [8.387, 10.37, 11.97], [4.735, 9.194, 8.959], [10.09, 8.215, 13.048], [6.748, 2.186, 5.415], [0.395, 0.596, 11.041], [2.865, 2.581, 6.417], [6.34, 3.605, 7.525], [8.898, 7.745, 6.339], [1.711, 3.65, 5.981], [1.023, 4.974, 6.592], [5.766, 0.5, 7.181], [2.969, 5.817, 12.596], [8.445, 4.973, 12.411], [5.43, 6.338, 6.056], [4.28, 2.982, 5.777], [4.073, 3.93, 10.096], [6.027, 9.98, 8.431], [9.657, 0.68, 8.111], [9.716, 2.832, 11.386], [5.428, 6.012, 7.671], [2.886, 7.628, 7.907], [1.308, 4.886, 8.194], [4.296, 5.246, 13.242], [1.478, 6.355, 10.528], [9.919, 5.189, 6.4], [6.382, 0.395, 9.781], [0.816, 7.162, 13.14], [6.574, 5.019, 8.308], [10.076, 2.051, 8.905], [5.82, 3.424, 5.984], [1.724, 2.738, 10.319], [5.435, 1.108, 10.905], [2.073, 0.658, 13.819], [1.47, 6.066, 12.137], [6.456, 7.503, 5.626], [3.952, 1.351, 10.193], [9.857, 5.039, 10.097], [7.07, 8.876, 7.84], [10.221, 9.475, 14.082], [5.506, 4.099, 10.837], [6.586, 4.761, 9.869], [9.687, 4.431, 11.609], [3.995, 2.25, 17.164], [9.575, 10.054, 10.946], [3.097, 2.569, 8.017], [2.08, 8.963, 5.821], [1.762, 10.338, 6.651], [2.645, 7.499, 6.302], [8.332, 1.097, 7.301], [2.472, 10.2, 8.095], [7.482, 9.965, 5.481], [10.321, 6.966, 8.351], [2.654, 8.929, 10.357], [4.007, 6.961, 5.613], [0.536, 5.837, 9.312], [10.228, 8.654, 11.464], [2.395, 1.121, 5.896], [9.317, 10.104, 9.312], [5.447, 5.123, 12.072], [0.201, 0.15, 6.981], [9.241, 6.435, 7.229], [7.943, 5.784, 7.921], [0.24, 2.085, 10.396], [3.154, 8.936, 8.829], [8.567, 7.696, 13.369], [3.173, 2.659, 9.606], [5.884, 4.93, 5.328], [5.647, 4.088, 21.655], [5.649, 7.589, 21.649], [8.174, 0.595, 21.849], [0.345, 7.562, 19.418], [8.171, 7.593, 21.846], [4.39, 0.588, 23.233], [2.886, 9.395, 17.88], [9.64, 4.091, 23.244], [2.92, 7.586, 21.84], [3.446, 8.597, 13.36], [1.65, 5.84, 20.006], [0.4, 0.602, 21.651], [2.606, 5.25, 15.962], [9.664, 7.8, 17.604], [4.392, 4.087, 23.238], [5.816, 4.247, 19.466], [6.223, 0.073, 16.03], [5.68, 2.341, 23.612], [6.722, 4.043, 14.465], [0.396, 4.089, 21.661], [9.64, 7.592, 23.233], [5.566, 0.439, 19.538], [0.457, 0.474, 19.454], [3.241, 2.334, 23.667], [1.719, 9.39, 19.931], [1.304, 2.29, 20.01], [0.432, 9.343, 23.595], [1.517, 4.244, 17.962], [1.808, 9.339, 22.128], [0.398, 7.588, 21.651], [2.924, 0.592, 21.842], [3.241, 9.337, 23.653], [6.875, 5.834, 20.093], [8.54, 6.082, 17.447], [0.367, 4.141, 19.571], [4.616, 9.575, 16.691], [8.49, 5.847, 23.666], [9.644, 0.593, 23.236], [5.651, 0.599, 21.653], [1.804, 2.339, 22.141], [4.367, 3.727, 17.88], [5.68, 9.34, 23.6], [4.458, 5.88, 19.324], [7.056, 5.841, 22.138], [8.334, 9.354, 18.172], [8.172, 4.092, 21.858], [9.674, 5.85, 19.232], [3.242, 5.842, 23.664], [4.247, 8.21, 15.154], [7.059, 9.343, 22.136], [4.432, 9.127, 19.318], [4.15, 3.823, 13.974], [5.72, 7.546, 19.519], [6.37, 2.346, 19.942], [4.389, 7.586, 23.228], [1.804, 5.836, 22.14], [8.493, 9.342, 23.664], [2.878, 5.758, 17.992], [0.431, 5.844, 23.612], [7.056, 2.343, 22.143], [9.69, 9.235, 19.724], [9.618, 4.545, 16.524], [1.969, 7.542, 18.096], [10.42, 1.972, 15.827], [4.439, 6.786, 16.801], [7.014, 4.508, 17.796], [6.908, 9.362, 20.005], [7.078, 1.084, 14.44], [8.492, 2.341, 23.672], [5.68, 5.84, 23.605], [0.432, 2.338, 23.615], [2.921, 4.088, 21.855], [2.775, 10.109, 12.207], [5.762, 2.423, 13.838], [1.202, 3.78, 15.714], [5.233, 2.01, 16.061], [4.016, 1.126, 18.355], [9.27, 3.14, 18.955], [2.644, 2.256, 16.314], [8.727, 2.478, 17.127], [7.108, 7.607, 18.091], [5.563, 4.985, 16.056], [5.045, 0.513, 12.336], [1.383, 0.154, 17.651], [1.08, 0.033, 15.409], [6.786, 0.439, 17.964], [8.104, 9.791, 16.126], [2.4, 9.021, 15.866], [9.377, 0.685, 18.203], [7.438, 6.216, 15.701], [8.003, 9.775, 13.911], [6.027, 9.074, 14.61], [0.584, 4.731, 12.442], [7.4, 5.988, 13.697]]}, "structure_after_r2SCAN": {"cell_angstrom": [10.5, 10.5, 29.0], "elements": "Si Si O O O O O Si O O Si O O O Si O O O Si O O Si Si O O O O Si O O O O Si O Si O Si O Si O O O O O Si O Si Si Si O O Si Si O O O O O O Si O O O O O Si O Si Si O Si O O O O Hf O Hf Hf Hf O O O O O O Hf Hf Hf O O O Hf Hf Hf O O O O O Hf O O O O Hf Hf O O Hf O Hf O O O Hf Hf O O O Hf Hf O O Hf O Hf Hf O Hf O Hf O O O O O O O O O O O O Ce Sc Ce O O O O Ce O Ce O O Sc O O O O O Sc O O Sc", "tags": "0001110101000000110010010001101100011110110111111000000001011011000101102221221221121121121221121121222211112222121212121211112221221111111122221111111111111111111111", "positions_angstrom": [[7.484, 8.54, 6.292], [7.099, 0.85, 6.281], [1.597, 6.34, 5.95], [6.075, 2.598, 11.294], [5.024, 6.187, 14.118], [8.41, 10.279, 11.865], [4.735, 9.194, 8.959], [10.117, 8.116, 12.939], [6.748, 2.186, 5.415], [0.426, 0.513, 10.975], [2.865, 2.581, 6.417], [6.34, 3.605, 7.525], [8.898, 7.745, 6.339], [1.711, 3.65, 5.981], [1.023, 4.974, 6.592], [5.766, 0.5, 7.181], [2.961, 5.673, 12.534], [8.401, 4.85, 12.32], [5.43, 6.338, 6.056], [4.28, 2.982, 5.777], [4.11, 3.887, 10.077], [6.027, 9.98, 8.431], [9.657, 0.68, 8.111], [9.76, 2.75, 11.393], [5.428, 6.012, 7.671], [2.886, 7.628, 7.907], [1.308, 4.886, 8.194], [4.283, 5.081, 13.158], [1.482, 6.309, 10.498], [9.919, 5.189, 6.4], [6.43, 0.368, 9.763], [0.865, 7.105, 13.087], [6.574, 5.019, 8.308], [10.076, 2.051, 8.905], [5.82, 3.424, 5.984], [1.76, 2.67, 10.328], [5.491, 1.092, 10.872], [2.081, 0.58, 13.714], [1.475, 5.991, 12.091], [6.456, 7.503, 5.626], [4.001, 1.312, 10.169], [9.857, 4.977, 10.06], [7.07, 8.876, 7.84], [10.242, 9.382, 13.954], [5.551, 4.06, 10.796], [6.62, 4.768, 9.858], [9.68, 4.353, 11.562], [3.991, 2.011, 16.968], [9.614, 9.966, 10.869], [3.097, 2.569, 8.017], [2.08, 8.963, 5.821], [1.762, 10.338, 6.651], [2.645, 7.499, 6.302], [8.332, 1.097, 7.301], [2.472, 10.2, 8.095], [7.482, 9.965, 5.481], [10.321, 6.966, 8.351], [2.608, 8.872, 10.324], [4.007, 6.961, 5.613], [0.521, 5.817, 9.297], [10.249, 8.55, 11.355], [2.395, 1.121, 5.896], [9.336, 10.053, 9.249], [5.469, 5.087, 12.02], [0.201, 0.15, 6.981], [9.241, 6.435, 7.229], [7.943, 5.784, 7.921], [0.271, 2.022, 10.383], [3.154, 8.936, 8.829], [8.6, 7.574, 13.23], [3.202, 2.621, 9.601], [5.884, 4.93, 5.328], [5.704, 3.808, 21.398], [5.706, 7.308, 21.392], [8.231, 0.314, 21.592], [0.371, 7.296, 19.185], [8.228, 7.312, 21.589], [4.447, 0.308, 22.976], [2.904, 9.133, 17.692], [9.697, 3.81, 22.987], [2.977, 7.305, 21.582], [3.499, 8.493, 13.182], [1.703, 5.553, 19.746], [0.457, 0.321, 21.394], [2.691, 5.057, 15.761], [9.699, 7.532, 17.388], [4.449, 3.806, 22.981], [5.858, 3.966, 19.249], [6.23, -0.158, 15.852], [5.737, 2.06, 23.355], [6.686, 3.883, 14.336], [0.453, 3.808, 21.404], [9.697, 7.311, 22.976], [5.599, 0.17, 19.307], [0.47, 0.218, 19.217], [3.298, 2.054, 23.41], [1.753, 9.133, 19.681], [1.358, 2.023, 19.756], [0.489, 9.062, 23.338], [1.524, 4.0, 17.693], [1.866, 9.058, 21.871], [0.455, 7.307, 21.394], [2.981, 0.311, 21.585], [3.298, 9.056, 23.396], [6.926, 5.554, 19.832], [8.585, 5.819, 17.258], [0.404, 3.852, 19.326], [4.64, 9.348, 16.511], [8.548, 5.566, 23.409], [9.701, 0.312, 22.979], [5.708, 0.318, 21.396], [1.861, 2.058, 21.884], [4.38, 3.478, 17.67], [5.737, 9.059, 23.343], [4.492, 5.584, 19.137], [7.113, 5.56, 21.881], [8.36, 9.088, 17.958], [8.229, 3.811, 21.601], [9.718, 5.574, 19.018], [3.299, 5.561, 23.407], [4.246, 8.035, 14.963], [7.116, 9.062, 21.879], [4.468, 8.863, 19.095], [4.141, 3.612, 13.774], [5.734, 7.264, 19.261], [6.425, 2.067, 19.694], [4.446, 7.305, 22.971], [1.861, 5.555, 21.883], [8.55, 9.061, 23.407], [2.901, 5.513, 17.818], [0.488, 5.563, 23.355], [7.113, 2.062, 21.886], [9.726, 8.973, 19.497], [9.639, 4.299, 16.296], [1.978, 7.286, 17.871], [10.435, 1.755, 15.62], [4.478, 6.605, 16.717], [7.054, 4.22, 17.564], [6.948, 9.089, 19.743], [7.176, 0.952, 14.381], [8.549, 2.06, 23.415], [5.737, 5.559, 23.348], [0.489, 2.058, 23.358], [2.978, 3.807, 21.598], [2.82, 10.077, 12.117], [5.771, 2.212, 13.739], [1.243, 3.588, 15.497], [5.209, 1.769, 15.85], [4.046, 0.886, 18.151], [9.325, 2.847, 18.695], [2.633, 2.018, 16.131], [8.721, 2.207, 16.859], [7.148, 7.327, 17.868], [5.582, 4.802, 15.927], [5.125, 0.533, 12.324], [1.429, -0.067, 17.448], [1.11, -0.102, 15.293], [6.832, 0.213, 17.749], [8.097, 9.508, 15.922], [2.421, 8.815, 15.675], [9.413, 0.406, 17.935], [7.462, 6.029, 15.528], [8.026, 9.635, 13.774], [6.029, 8.907, 14.382], [0.561, 4.681, 12.404], [7.356, 5.907, 13.557]]}, "run_times": ["melt and quench of 2 cells with the learned potential PET-MAD, 64 runs (166 atoms): 2,159 to 4,455 s each on 4 vCPUs (AMD EPYC, Intel Xeon).", "r²SCAN relaxation, 127 runs (166 atoms): 387 to 5,953 s each on 16 vCPUs (AMD EPYC, Intel Xeon).", "HSE06 single point, 4 runs (166 atoms): 468 to 1,099 s each on 16 vCPUs (AMD EPYC, Intel Xeon)."]}